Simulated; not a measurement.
{"formula": "Rb3Y2PuO6", "space_group": "C2/m", "property": "refractive index and optical absorption", "method": {"name": "r²SCAN by independent particles, moved to HSE06's gap, without excitons, local fields, phonons or spin–orbit coupling", "program": "dft", "known_error": "We have no test on magnets, and in our tests on 54 other crystals with direct gaps over 1.2 eV, it missed the refractive index measured below the gap by 3% on average."}, "notes": ["Spin–orbit coupling, which is left out, splits a partly filled f shell, and may change the gap and this spectrum markedly.", "The onsets share the error of HSE06's gap. We have no test on such magnets, and in our tests on four magnetic dioxides of actinides HSE06 missed the measured gap by 0.3 eV on average.", "The remaining notes are on the crystal's structure and ground state.", "A partly filled 5f shell has several states in r²SCAN, and a calculation can end in one that is up to 0.1 eV per atom above the lowest, with another gap and another ranking of the magnetic orders.", "r²SCAN puts the filled 5f levels of plutonium too high and the empty ones too low, so the real gap may be much wider than r²SCAN's, as it was by 1.5 to 2 eV in our tests of three dioxides.", "With spin–orbit coupling a gap in r²SCAN is usually too narrow, so it needn't be nearer the real one than the gap without.", "r²SCAN can choose the wrong magnetic order, or give one to a crystal that really has none."], "caution": "Some of these results are doubtful; see the notes after them.", "structure": {"cell": {"a": 6.098, "b": 10.614, "c": 6.816, "beta": 107.31}, "sites": [["Rb", "2a", 0, 0, 0], ["Rb", "4g", 0, 0.3331, 0], ["Y", "4h", 0, 0.1671, 0.5], ["Pu", "2d", 0, 0.5, 0.5], ["O", "4i", 0.2178, 0, 0.6766], ["O", "8j", 0.2291, 0.3287, 0.6772]], "relaxed_in": "r²SCAN", "starting_structure": "a calculated one from the Alexandria database"}, "values": {"refractive_index_at_long_wavelengths": 1.88, "electronic_permittivity": 3.55, "refractive_index_at_589_nm": 1.95, "refractive_index_at_589_nm_by_polarisation": {"at 29° from c": 1.87, "at 11° from a": 1.98, "along b": 1.99}, "birefringence_at_long_wavelengths": 0.095, "birefringence_at_589_nm": 0.112, "abbe_number": null, "onset_of_direct_absorption_at_1_per_μm_eV": 2.57, "onset_above_band_gap_eV": 0.12, "onset_of_direct_absorption_at_10_per_μm_eV": 5.97, "direct_absorption_at_589_nm_per_μm": 0, "efficiency_of_an_ideal_solar_cell_0.5_μm_thick_by_direct_absorption_percent": 10.5}, "ground_state": {"method": "r²SCAN", "program": "dft", "energy_above_hull_meV_per_atom": 11, "magnetic_order": "antiferromagnetic"}, "notes_on_the_results": {"notes": ["Every transition is moved up by 1.50 eV, which makes the least direct gap 2.47 eV, as in HSE06. The band gap in HSE06 is 2.45 eV, and without phonons nothing is absorbed between the two.", "The transition across r²SCAN's least direct gap is weak: its Kane energy 2|p|²/m is 0.02 eV, as a mean over polarisations. No transition at that point up to 3.0 eV higher has a mean Kane energy of 1 eV.", "Some polarisation reaches 1 per μm at 2.53 eV, and at 2.72 eV all of them do, a spread of 0.19 eV. The first polarisation lies along b and the last at 7° from a, 90° apart.", "Up to 9 eV, the mean ε₂, smoothed by 0.1 eV, has peaks of 0.66 at 3.7 eV, 2.8 at 8.0 eV and 2.9 at 8.6 eV.", "The mean index rises by 0.1005 from 656 to 486 nm, for an Abbe number of 9.4, which doesn't count, since the crystal absorbs at or near those wavelengths.", "Sunlight (AM1.5G) offers 6.9 mA/cm² above the band gap of 2.45 eV, of which a film 500 nm thick on a mirror, with no reflection at its front, absorbs 5.3. With only the radiative loss of a perfect absorber with that gap, a film's efficiency would be 10.5%. That is as uncertain as the absorption near the edge.", "The shift exceeds the gap that it corrects, so the strength of the absorption near the edge is uncertain. Where that absorption is strong, the index is uncertain too, even at long wavelengths. In a magnet one shift for all transitions is crude, and those within an ion's own shell, which colour many such crystals, are missing. With Pu, spin–orbit coupling could lower the edge by anything from almost nothing to about 1.2 eV, and no value from this spectrum is corrected for that. If p, d or f levels of Pu form a band edge, spin–orbit coupling mixes them, which can brighten a weak or forbidden transition, though not one that parity forbids, and can shrink the spread between polarisations. r²SCAN misplaces the f levels of Pu, so the transitions from or to them are unreliable.", "The remaining notes are on the crystal's structure and ground state.", "The ground state's moments on plutonium are the spins alone, without the orbital moments that spin–orbit coupling brings. The real moments on plutonium, and their order, may be quite different, or they may vanish."]}, "run_times": {"this_property": ["HSE06 single point with band energies, 2 runs (24 atoms, 18 k-points, bands at 6 k-points, spin-polarised): 6.6 to 15 min each on 16 vCPUs.", "PBEsol+U single point, 2 runs (24 atoms, 8 k-points, spin-polarised): 31 to 43 s each on 4 vCPUs (Intel Xeon).", "PBEsol+U search for the lowest filling of the orbitals (24 atoms, 8 k-points, spin-polarised, light settings): 2.0 min on 4 vCPUs (Intel Xeon).", "r²SCAN single point with independent-particle optics, 2 runs (24 atoms, 90 k-points, spin-polarised): 75 s (1 k-point for the optics, 77 empty bands) and 31 min (128 empty bands, k·p interpolation between the k-points) on 16 vCPUs (Intel Xeon).", "Together these used 15 vCPU-hours."]}}